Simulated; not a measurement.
{"formula": "Sr2LaAl2O7", "space_group": "I4/mmm", "property": "Bader charges", "method": {"name": "r²SCAN, with Bader's analysis of the density", "program": "our DFT code", "known_error": "In our tests on over 100 crystals, our DFT code's and VASP's mean charges of an element differed by 0.01 e in the median, and by about 0.3 e at most, in perchlorates, where our DFT code's match a calculation with all the electrons."}, "notes": ["Sites are numbered by element in the order of the structure's list, and are given only where an element's atoms differ by 0.05 e or more.", "A Bader charge is not an oxidation state: in a salt it's usually smaller, and in an alloy it also counts how the atoms share the space.", "Our own script averages the atoms' charges, and gives any maximum of the density on a bond between two like atoms of a non-metal or metalloid to those atoms.", "Electrons between the atoms, as in an electride, count as an atom's unless the density has a maximum there.", "The remaining notes are on the crystal's structure and ground state.", "r²SCAN can give a metal moments that are too large, or that the real one lacks, and can choose the wrong order."], "caution": "The crystal's structure or ground state is in some doubt; see the notes after the results.", "values": {"mean_charges_e": {"Sr": 1.58, "La": 2.16, "Al": 2.59, "O": -1.5}, "charges_of_unlike_sites_e": {"O1": -1.44, "O2": -1.5, "O3": -1.51}, "mean_basin_volumes_Å3": {"Sr": 15.9, "La": 16.3, "Al": 3.1, "O": 12.8}}, "structure": {"cell": {"a": 3.793, "c": 20.041}, "sites": [["Sr", "4e", 0, 0, 0.184], ["La", "2a", 0, 0, 0], ["Al", "4e", 0, 0, 0.4031], ["O", "2b", 0, 0, 0.5], ["O", "4e", 0, 0, 0.3088], ["O", "8g", 0, 0.5, 0.0914]], "relaxed_in": "r²SCAN", "starting_structure": "a calculated one, made by putting other elements into a structure from the Materials Project or the Crystallography Open Database and relaxing it with the learned potential PET-OMat"}, "ground_state": {"method": "r²SCAN", "program": "our DFT code", "energy_above_hull_meV_per_atom": 36, "magnetic_order": "ferromagnetic", "kind_of_order_is_decided_in_this_method": false}, "notes_on_the_results": {"notes": ["The remaining notes are on the crystal's structure and ground state.", "The magnetic order is undecided, since the lowest states are too close to rank with confidence.", "The ground state's Fermi level lies about 0.3 eV below a gap of about 4.6 eV, with 1 hole between them for every 12 atoms. The crystal's carriers and moments are those of holes in its anions' p bands. A functional without exact exchange spreads such holes too far, and so can a hybrid on the same symmetric structure. A real crystal would probably trap them, on single anions or in bonds between two, and not be a magnetic metal."]}, "run_times": {"this_property": ["Our DFT code, r²SCAN single point with Bader charges (12 atoms, 784 k-points, spin-polarised): 28 s on 16 vCPUs (AMD EPYC)."]}}